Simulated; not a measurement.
{"material": "amorphous In₅₇Al₃₅Zn₈ oxide", "family": "amorphous oxide semiconductors", "design": {"base": "In", "second": "Zn", "second_percent": 8, "third": "Al", "third_percent": 35, "fourth": null, "fourth_percent": 0}, "nominal_atomic_percent": {"Al": 14.23, "In": 23.17, "O": 59.35, "Zn": 3.25}, "method": "One cell of this glass, which learned potentials quenched from the melt and DFT then relaxed. One cell's values scatter about the glass's. Springs kept the hot anions from pairing. So fast a quench leaves more disorder than a real glass has, and the composition may really crystallise or unmix. VASP then calculated the cells in r²SCAN+rVV10 at one k-point, without spin. A cell counts as relaxed if no force is over 0.15 eV/Å. A learned potential proposes how the ions follow a strain or a field, and directions in which it slides are pinned. That can leave one cell's modulus a fifth too high. The moduli are Voigt's averages, an upper bound. Neighbours are counted within 1.32 times the cation's usual distance to its three nearest anions, and their means are over the cations. The mean bond length averages each kind of bond's median. The formation energy is from the elements' crystals and molecules, whose runs had their own cutoff and k-meshes, with no correction. The electrons' responses are plain r²SCAN's. The spectrum is of independent electrons on a finer mesh, with the empty bands raised by HSE06's shift. Tauc's line is fitted where α is 30,000 to 200,000 per cm, and no gap is given where it ends well below the cells' lowest transitions. The index is at 633 nm, from ε∞ in a finite field, with that spectrum's dispersion.", "check_against_measurements": {"summary": "Against measurements on dense films and bulk glasses of oxides and oxynitrides, this method's mean error, and its root-mean-square error in a change, were: density 1% low and 5% (45 cases); Young's modulus 18% low and 21% (29 cases); index 1% high and 3% (34 cases); dielectric constant κ 3% low and 37% (76 cases); Tauc gap 13% low and 23% (31 cases, and 1 with no value). Over amorphous materials of all sorts, they were 1% high and 2% for 50 bond lengths, and 1% high and 13% for 53 coordination numbers. No formation energy or thermal conductivity was compared.", "properties": {"density": {"bar": "met", "least_change_taken_as_resolved": "12%"}, "Young's modulus": {"bar": "missed, with an error in a change of 21% (23% among films), against a bar of 11% and 64% for predicting no change", "least_change_taken_as_resolved": "26%"}, "refractive index": {"bar": "missed, with an error in a change of 4.1% among films, against a bar of 3.5% and 19% for predicting no change", "least_change_taken_as_resolved": "7%"}, "dielectric constant κ": {"bar": "missed, with an error in a change of 37% (45% among films), against a bar of 15% and 90% for predicting no change", "least_change_taken_as_resolved": "57%"}, "mean bond length": {"bar": "missed, with an error in a change of 2.7% among films, against a bar of 2% and 22% for predicting no change", "least_change_taken_as_resolved": "4%"}, "mean coordination number": {"bar": "missed, with an error in a change of 13% (15% among films), against a bar of 10% and 69% for predicting no change", "least_change_taken_as_resolved": "17%"}}}, "atoms_in_the_cell": {"Al": 14, "In": 22, "O": 58, "Zn": 4}, "density_g_per_cm3": 5.738, "youngs_modulus_gpa": 109.732, "mean_coordination": 5.125, "mean_bond_length_angstrom": 2.022, "formation_energy_ev_per_atom": -2.27, "bulk_modulus_gpa": 103.118, "shear_modulus_gpa": 41.482, "failures": [], "structure_from_the_learned_potential": {"cubic_cell_side_angstrom": 10.648, "positions_angstrom": {"Al": [[7.685, 2.206, 7.583], [8.201, 7.952, 0.1], [6.671, 9.57, 2.522], [8.882, 2.946, 9.909], [5.369, 0.265, 7.068], [5.964, 8.423, 4.941], [9.572, 4.253, 6.352], [9.048, 0.623, 1.656], [8.557, 6.988, 4.932], [10.33, 0.595, 9.09], [4.104, 5.372, 8.287], [4.533, 3.024, 5.991], [9.613, 1.661, 4.492], [6.453, 1.079, 4.286]], "In": [[6.376, 7.875, 7.912], [10.485, 5.671, 10.546], [9.072, 4.161, 3.135], [3.445, 5.126, 0.716], [9.76, 7.946, 7.54], [1.11, 2.555, 1.496], [1.203, 5.997, 6.459], [2.85, 0.033, 9.398], [3.497, 4.62, 3.892], [4.672, 2.615, 9.456], [3.222, 8.394, 6.224], [6.468, 2.485, 1.557], [2.183, 1.191, 4.588], [6.782, 5.064, 9.886], [10.532, 9.052, 4.376], [0.558, 9.214, 1.227], [2.223, 7.539, 9.491], [3.938, 0.675, 1.709], [0.88, 6.382, 2.808], [1.417, 3.16, 8.713], [6.511, 6.042, 2.596], [6.884, 0.085, 9.904]], "O": [[2.601, 9.056, 8.138], [8.94, 8.604, 5.697], [4.339, 7.775, 4.619], [7.418, 0.635, 2.584], [0.095, 3.155, 10.361], [5.222, 4.329, 5.01], [6.976, 2.966, 9.115], [5.878, 5.836, 8.143], [8.181, 7.88, 8.961], [1.876, 5.717, 4.495], [2.828, 10.46, 5.898], [5.179, 1.835, 3.096], [2.051, 0.893, 2.56], [6.846, 6.823, 0.537], [6.947, 7.951, 3.354], [1.042, 8.162, 6.04], [5.245, 4.025, 0.285], [9.98, 3.383, 4.868], [1.27, 1.139, 8.437], [7.8, 5.453, 4.231], [7.992, 1.498, 5.086], [9.844, 7.606, 0.578], [4.295, 0.948, 8.265], [2.945, 2.953, 5.229], [7.436, 4.26, 1.847], [3.125, 6.407, 7.256], [0.467, 4.138, 7.218], [10.594, 4.73, 1.905], [2.665, 3.814, 2.144], [1.691, 6.378, 0.685], [2.861, 1.744, 0.058], [5.441, 1.159, 0.271], [6.038, 10.027, 4.203], [6.974, 0.577, 7.848], [2.364, 9.247, 0.195], [8.798, 4.728, 9.835], [9.821, 7.147, 3.66], [9.832, 2.007, 2.666], [6.866, 7.136, 5.919], [4.496, 3.707, 7.599], [5.459, 1.532, 5.828], [4.096, 6.623, 9.907], [4.396, 6.102, 2.414], [7.947, 3.773, 6.784], [7.64, 9.476, 0.833], [5.37, 9.198, 6.6], [9.261, 1.902, 8.48], [8.208, 1.731, 0.405], [10.288, 0.271, 0.195], [9.853, 9.965, 2.613], [2.912, 4.395, 9.374], [0.208, 0.543, 5.098], [10.314, 9.823, 8.13], [0.495, 6.666, 8.653], [9.576, 6.034, 6.22], [4.914, 9.296, 1.814], [5.606, 9.145, 9.397], [1.67, 8.371, 2.905]], "Zn": [[3.62, 8.067, 2.879], [5.102, 8.049, 0.229], [1.147, 10.23, 6.922], [6.65, 5.126, 6.034]]}}, "structure_relaxed_by_dft": {"cubic_cell_side_angstrom": 10.581, "positions_angstrom": {"Al": [[7.689, 2.024, 7.237], [8.169, 7.928, 0.144], [6.661, 9.538, 2.555], [8.75, 2.89, 9.702], [5.328, 0.211, 6.998], [5.948, 8.356, 4.942], [9.511, 4.239, 6.34], [8.993, 0.612, 1.641], [8.475, 6.945, 4.896], [10.298, 0.606, 9.021], [4.022, 5.367, 8.272], [4.442, 3.006, 6.007], [9.547, 1.662, 4.49], [6.416, 1.108, 4.305]], "In": [[6.283, 7.798, 7.917], [10.438, 5.602, 10.408], [9.045, 4.194, 3.107], [3.407, 5.091, 0.713], [9.651, 7.902, 7.489], [1.045, 2.553, 1.433], [1.187, 5.965, 6.428], [2.857, 0.036, 9.331], [3.457, 4.571, 3.873], [4.76, 2.55, 9.378], [3.202, 8.326, 6.156], [6.445, 2.475, 1.562], [2.137, 1.167, 4.517], [6.742, 5.056, 9.853], [10.48, 8.971, 4.335], [0.598, 9.184, 1.218], [2.207, 7.5, 9.437], [3.892, 0.689, 1.693], [0.888, 6.348, 2.748], [1.504, 3.12, 8.636], [6.447, 6.012, 2.605], [6.887, 0.117, 9.797]], "O": [[2.587, 8.999, 8.081], [8.866, 8.575, 5.634], [4.347, 7.681, 4.572], [7.404, 0.69, 2.66], [0.058, 3.092, 10.201], [5.145, 4.316, 5.055], [6.923, 2.84, 8.967], [5.816, 5.738, 8.086], [8.101, 7.827, 8.941], [1.844, 5.682, 4.456], [2.866, 10.391, 5.803], [5.139, 1.854, 3.116], [1.989, 0.872, 2.484], [6.811, 6.811, 0.578], [6.951, 7.913, 3.371], [1.027, 8.127, 5.992], [5.206, 3.999, 0.267], [9.912, 3.377, 4.844], [1.293, 1.114, 8.323], [7.717, 5.401, 4.215], [7.955, 1.489, 5.258], [9.819, 7.558, 0.574], [4.296, 0.919, 8.193], [2.886, 2.914, 5.197], [7.402, 4.259, 1.804], [3.119, 6.387, 7.171], [0.474, 4.106, 7.181], [10.553, 4.665, 1.826], [2.64, 3.752, 2.128], [1.687, 6.393, 0.701], [2.86, 1.81, 10.562], [5.426, 1.115, 0.311], [6.039, 9.984, 4.254], [6.961, 0.439, 7.723], [2.444, 9.215, 0.24], [8.725, 4.682, 9.694], [9.75, 7.04, 3.623], [9.743, 2.0, 2.67], [6.841, 7.088, 5.928], [4.264, 3.662, 7.622], [5.459, 1.573, 5.846], [4.108, 6.625, 9.842], [4.349, 6.052, 2.398], [7.896, 3.741, 6.743], [7.642, 9.48, 0.872], [5.287, 9.082, 6.574], [9.195, 1.819, 8.313], [8.157, 1.699, 0.367], [10.289, 0.315, 0.209], [9.787, 9.892, 2.599], [2.718, 4.587, 9.339], [0.193, 0.533, 5.091], [10.278, 9.712, 8.155], [0.483, 6.641, 8.579], [9.495, 6.014, 6.199], [4.914, 9.267, 1.865], [5.567, 9.122, 9.373], [1.66, 8.359, 2.919]], "Zn": [[3.594, 8.033, 2.868], [5.044, 8.049, 0.278], [1.152, 10.147, 6.87], [6.597, 5.088, 6.065]]}}, "run_times": ["melt and quench on the learned potential PET-MAD-S 1.6 (with VASP's single points, to correct its pressure), 6 runs (98 to 103 atoms): 2,765 to 3,680 s each on 16 vCPUs (AMD EPYC, Intel Xeon).", "r²SCAN+rVV10 relaxation in VASP, 6 runs (98 to 103 atoms): 780 to 6,049 s each on 16 vCPUs (AMD EPYC, Intel Xeon).", "r²SCAN response to a field in VASP, 4 runs (101 to 103 atoms): 1,112 to 3,209 s each on 16 vCPUs (AMD EPYC, Intel Xeon).", "r²SCAN+rVV10 force constants in VASP, 4 runs (101 to 103 atoms): 1,225 to 1,647 s each on 16 vCPUs (AMD EPYC, Intel Xeon).", "r²SCAN+rVV10 elastic constants in VASP, 6 runs (98 to 103 atoms): 2,167 to 3,876 s each on 16 vCPUs (AMD EPYC, Intel Xeon).", "HSE06 levels in VASP, 4 runs (101 to 103 atoms): 163 to 329 s each on 16 vCPUs (AMD EPYC, Intel Xeon).", "r²SCAN optical spectrum in VASP, 4 runs (101 to 103 atoms): 808 to 1,543 s each on 16 vCPUs (AMD EPYC, Intel Xeon)."]}